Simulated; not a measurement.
{"series": "exchange with a surface group, as the crystal changes (reaction: NH₃(g) + CH₃* → NH₂* + CH₄(g); face: (0001); cover of the other sites: H; other atom's group: H)", "what_changes": "the crystal", "about": "These values are gathered from the members' own records, and the series may have further members that aren't given here. A pair of members is compared in the methods that have both. The methods disagree on it if two put it in opposite orders, each by more than any stated margin, and it's otherwise too close to tell if one is within that margin. Signs are counted likewise. A percentage is null where the mean size is within the margin. Agreement between methods doesn't show that they're right.", "quantities": [{"quantity": "the barrier from the lowest earlier minimum on the surface to the saddle, in eV", "methods_and_checks": ["Plane-wave PAW DFT on slabs in the DFT code, with no zero-point terms. A learned potential proposed the structures, r²SCAN+rVV10 converged them, and any other method is a single point on those. This sort of step hasn't been checked against measurements. Where 17 of our saddles' energies from the gas were set against experiments, mostly for small molecules on silicon and metals, r²SCAN+rVV10 was off by 0.38 eV on average (70% of their mean size), and too low in 16. On the same structures the error was 0.30 eV (55%) in rev-vdW-DF2, 0.28 eV (51%) in RPBE. RPBE has no dispersion term, so can put a state that dispersion binds, as it does a large adsorbed molecule, far too high. The methods' agreement is therefore also counted without it."], "members": [{"member": "Al₀.₂₅Ga₀.₇₅N, at a surface Ga atom, with one top atom in four uncovered", "note": "Its own record lists a doubt.", "r²SCAN+rVV10": 1.56, "HSE06-D3(BJ)": 1.63, "rev-vdW-DF2": 1.51, "RPBE": 1.55, "ωB97M-V": 1.74}, {"member": "GaN, at a surface Ga atom, with one top atom in four uncovered", "note": "Its own record lists a doubt.", "r²SCAN+rVV10": 1.5, "HSE06-D3(BJ)": 1.57, "rev-vdW-DF2": 1.45, "RPBE": 1.49, "ωB97M-V": 1.68}, {"member": "InN, at a surface In atom, with one top atom in four uncovered", "r²SCAN+rVV10": 1.38, "HSE06-D3(BJ)": 1.48, "rev-vdW-DF2": 1.36, "RPBE": 1.43, "ωB97M-V": 1.6}, {"member": "In₀.₂₅Ga₀.₇₅N, at a surface Ga atom, with one top atom in four uncovered", "r²SCAN+rVV10": 1.46, "HSE06-D3(BJ)": 1.54, "rev-vdW-DF2": 1.41, "RPBE": 1.46, "ωB97M-V": 1.66}], "agreement": {"margin": 0.03, "all methods but RPBE": {"on_each_member's_sign": {"agree": 4, "disagree": 0}, "on_each_pair's_order": {"agree": 5, "disagree": 0, "too_close_to_tell": 1}}, "all methods": {"on_each_member's_sign": {"agree": 4, "disagree": 0}, "on_each_pair's_order": {"agree": 4, "disagree": 0, "too_close_to_tell": 2}}, "HSE06-D3(BJ) against r²SCAN+rVV10": {"on_each_member's_sign": {"agree": 4, "disagree": 0}, "on_each_pair's_order": {"agree": 5, "disagree": 0, "too_close_to_tell": 1}, "mean_difference": 0.08, "mean_absolute_difference_as_percent_of_the_mean_size": 5.4, "mean_absolute_difference_in_changes_between_members_as_percent_of_their_mean_size": 17.2}, "rev-vdW-DF2 against r²SCAN+rVV10": {"on_each_member's_sign": {"agree": 4, "disagree": 0}, "on_each_pair's_order": {"agree": 6, "disagree": 0}, "mean_difference": -0.0425, "mean_absolute_difference_as_percent_of_the_mean_size": 2.9, "mean_absolute_difference_in_changes_between_members_as_percent_of_their_mean_size": 15.5}, "ωB97M-V against r²SCAN+rVV10": {"on_each_member's_sign": {"agree": 4, "disagree": 0}, "on_each_pair's_order": {"agree": 5, "disagree": 0, "too_close_to_tell": 1}, "mean_difference": 0.195, "mean_absolute_difference_as_percent_of_the_mean_size": 13.2, "mean_absolute_difference_in_changes_between_members_as_percent_of_their_mean_size": 24.1}, "RPBE against r²SCAN+rVV10": {"on_each_member's_sign": {"agree": 4, "disagree": 0}, "on_each_pair's_order": {"agree": 4, "disagree": 0, "too_close_to_tell": 2}, "mean_difference": 0.0075, "mean_absolute_difference_as_percent_of_the_mean_size": 1.2, "mean_absolute_difference_in_changes_between_members_as_percent_of_their_mean_size": 32.8}}}, {"quantity": "the largest rise on the whole way from the reactants to the products, any desorption included, in eV", "methods_and_checks": ["Plane-wave PAW DFT on slabs in the DFT code, with no zero-point terms. A learned potential proposed the structures, r²SCAN+rVV10 converged them, and any other method is a single point on those. This sort of step hasn't been checked against measurements. Where 17 of our saddles' energies from the gas were set against experiments, mostly for small molecules on silicon and metals, r²SCAN+rVV10 was off by 0.38 eV on average (70% of their mean size), and too low in 16. On the same structures the error was 0.30 eV (55%) in rev-vdW-DF2, 0.28 eV (51%) in RPBE. RPBE has no dispersion term, so can put a state that dispersion binds, as it does a large adsorbed molecule, far too high. The methods' agreement is therefore also counted without it."], "members": [{"member": "Al₀.₂₅Ga₀.₇₅N, at a surface Ga atom, with one top atom in four uncovered", "note": "Its own record lists a doubt.", "r²SCAN+rVV10": 1.56, "HSE06-D3(BJ)": 1.63, "rev-vdW-DF2": 1.51, "RPBE": 1.55, "ωB97M-V": 1.74}, {"member": "GaN, at a surface Ga atom, with one top atom in four uncovered", "note": "Its own record lists a doubt.", "r²SCAN+rVV10": 1.5, "HSE06-D3(BJ)": 1.57, "rev-vdW-DF2": 1.45, "RPBE": 1.49, "ωB97M-V": 1.68}, {"member": "InN, at a surface In atom, with one top atom in four uncovered", "r²SCAN+rVV10": 1.38, "HSE06-D3(BJ)": 1.48, "rev-vdW-DF2": 1.36, "RPBE": 1.43, "ωB97M-V": 1.6}, {"member": "In₀.₂₅Ga₀.₇₅N, at a surface Ga atom, with one top atom in four uncovered", "r²SCAN+rVV10": 1.46, "HSE06-D3(BJ)": 1.54, "rev-vdW-DF2": 1.41, "RPBE": 1.46, "ωB97M-V": 1.66}], "agreement": {"margin": 0.03, "all methods but RPBE": {"on_each_member's_sign": {"agree": 4, "disagree": 0}, "on_each_pair's_order": {"agree": 5, "disagree": 0, "too_close_to_tell": 1}}, "all methods": {"on_each_member's_sign": {"agree": 4, "disagree": 0}, "on_each_pair's_order": {"agree": 4, "disagree": 0, "too_close_to_tell": 2}}, "HSE06-D3(BJ) against r²SCAN+rVV10": {"on_each_member's_sign": {"agree": 4, "disagree": 0}, "on_each_pair's_order": {"agree": 5, "disagree": 0, "too_close_to_tell": 1}, "mean_difference": 0.08, "mean_absolute_difference_as_percent_of_the_mean_size": 5.4, "mean_absolute_difference_in_changes_between_members_as_percent_of_their_mean_size": 17.2}, "rev-vdW-DF2 against r²SCAN+rVV10": {"on_each_member's_sign": {"agree": 4, "disagree": 0}, "on_each_pair's_order": {"agree": 6, "disagree": 0}, "mean_difference": -0.0425, "mean_absolute_difference_as_percent_of_the_mean_size": 2.9, "mean_absolute_difference_in_changes_between_members_as_percent_of_their_mean_size": 15.5}, "ωB97M-V against r²SCAN+rVV10": {"on_each_member's_sign": {"agree": 4, "disagree": 0}, "on_each_pair's_order": {"agree": 5, "disagree": 0, "too_close_to_tell": 1}, "mean_difference": 0.195, "mean_absolute_difference_as_percent_of_the_mean_size": 13.2, "mean_absolute_difference_in_changes_between_members_as_percent_of_their_mean_size": 24.1}, "RPBE against r²SCAN+rVV10": {"on_each_member's_sign": {"agree": 4, "disagree": 0}, "on_each_pair's_order": {"agree": 4, "disagree": 0, "too_close_to_tell": 2}, "mean_difference": 0.0075, "mean_absolute_difference_as_percent_of_the_mean_size": 1.2, "mean_absolute_difference_in_changes_between_members_as_percent_of_their_mean_size": 32.8}}}, {"quantity": "the saddle's energy from the gas, in eV", "methods_and_checks": ["Plane-wave PAW DFT on slabs in the DFT code, with no zero-point terms. A learned potential proposed the structures, r²SCAN+rVV10 converged them, and any other method is a single point on those. This sort of step hasn't been checked against measurements. Where 17 of our saddles' energies from the gas were set against experiments, mostly for small molecules on silicon and metals, r²SCAN+rVV10 was off by 0.38 eV on average (70% of their mean size), and too low in 16. On the same structures the error was 0.30 eV (55%) in rev-vdW-DF2, 0.28 eV (51%) in RPBE. RPBE has no dispersion term, so can put a state that dispersion binds, as it does a large adsorbed molecule, far too high. The methods' agreement is therefore also counted without it."], "members": [{"member": "Al₀.₂₅Ga₀.₇₅N, at a surface Ga atom, with one top atom in four uncovered", "note": "Its own record lists a doubt.", "r²SCAN+rVV10": -0.53, "HSE06-D3(BJ)": -0.44, "rev-vdW-DF2": -0.33, "RPBE": 0.3, "ωB97M-V": -0.35}, {"member": "GaN, at a surface Ga atom, with one top atom in four uncovered", "note": "Its own record lists a doubt.", "r²SCAN+rVV10": -0.47, "HSE06-D3(BJ)": -0.38, "rev-vdW-DF2": -0.28, "RPBE": 0.36, "ωB97M-V": -0.29}, {"member": "InN, at a surface In atom, with one top atom in four uncovered", "r²SCAN+rVV10": -0.23, "HSE06-D3(BJ)": -0.14, "rev-vdW-DF2": -0.05, "RPBE": 0.51, "ωB97M-V": -0.08}, {"member": "In₀.₂₅Ga₀.₇₅N, at a surface Ga atom, with one top atom in four uncovered", "r²SCAN+rVV10": -0.31, "HSE06-D3(BJ)": -0.23, "rev-vdW-DF2": -0.14, "RPBE": 0.47, "ωB97M-V": -0.14}], "agreement": {"margin": 0.03, "all methods but RPBE": {"on_each_member's_sign": {"agree": 4, "disagree": 0}, "on_each_pair's_order": {"agree": 6, "disagree": 0}}, "all methods": {"on_each_member's_sign": {"agree": 0, "disagree": 4}, "on_each_pair's_order": {"agree": 6, "disagree": 0}}, "HSE06-D3(BJ) against r²SCAN+rVV10": {"on_each_member's_sign": {"agree": 4, "disagree": 0}, "on_each_pair's_order": {"agree": 6, "disagree": 0}, "mean_difference": 0.0875, "mean_absolute_difference_as_percent_of_the_mean_size": 22.7, "mean_absolute_difference_in_changes_between_members_as_percent_of_their_mean_size": 2.8}, "rev-vdW-DF2 against r²SCAN+rVV10": {"on_each_member's_sign": {"agree": 4, "disagree": 0}, "on_each_pair's_order": {"agree": 6, "disagree": 0}, "mean_difference": 0.185, "mean_absolute_difference_as_percent_of_the_mean_size": 48.1, "mean_absolute_difference_in_changes_between_members_as_percent_of_their_mean_size": 9.4}, "ωB97M-V against r²SCAN+rVV10": {"on_each_member's_sign": {"agree": 4, "disagree": 0}, "on_each_pair's_order": {"agree": 6, "disagree": 0}, "mean_difference": 0.17, "mean_absolute_difference_as_percent_of_the_mean_size": 44.2, "mean_absolute_difference_in_changes_between_members_as_percent_of_their_mean_size": 9.4}, "RPBE against r²SCAN+rVV10": {"on_each_member's_sign": {"agree": 0, "disagree": 4}, "on_each_pair's_order": {"agree": 6, "disagree": 0}, "mean_difference": 0.795, "mean_absolute_difference_as_percent_of_the_mean_size": 206.5, "mean_absolute_difference_in_changes_between_members_as_percent_of_their_mean_size": 30.2}}}, {"quantity": "the adsorption energy, in eV", "methods_and_checks": ["Plane-wave PAW DFT on slabs in the DFT code, with no zero-point terms. A learned potential proposed the structures, r²SCAN+rVV10 converged them, and any other method is a single point on those. This sort of step hasn't been checked against measurements. Where 17 of our saddles' energies from the gas were set against experiments, mostly for small molecules on silicon and metals, r²SCAN+rVV10 was off by 0.38 eV on average (70% of their mean size), and too low in 16. On the same structures the error was 0.30 eV (55%) in rev-vdW-DF2, 0.28 eV (51%) in RPBE. RPBE has no dispersion term, so can put a state that dispersion binds, as it does a large adsorbed molecule, far too high. The methods' agreement is therefore also counted without it."], "members": [{"member": "Al₀.₂₅Ga₀.₇₅N, at a surface Ga atom, with one top atom in four uncovered", "note": "Its own record lists a doubt.", "r²SCAN+rVV10": -2.09, "HSE06-D3(BJ)": -2.07, "rev-vdW-DF2": -1.84, "RPBE": -1.25, "ωB97M-V": -2.09}, {"member": "GaN, at a surface Ga atom, with one top atom in four uncovered", "note": "Its own record lists a doubt.", "r²SCAN+rVV10": -1.97, "HSE06-D3(BJ)": -1.95, "rev-vdW-DF2": -1.73, "RPBE": -1.13, "ωB97M-V": -1.98}, {"member": "InN, at a surface In atom, with one top atom in four uncovered", "r²SCAN+rVV10": -1.61, "HSE06-D3(BJ)": -1.62, "rev-vdW-DF2": -1.4, "RPBE": -0.92, "ωB97M-V": -1.68}, {"member": "In₀.₂₅Ga₀.₇₅N, at a surface Ga atom, with one top atom in four uncovered", "r²SCAN+rVV10": -1.77, "HSE06-D3(BJ)": -1.78, "rev-vdW-DF2": -1.55, "RPBE": -0.98, "ωB97M-V": -1.8}], "agreement": {"margin": 0.03, "all methods but RPBE": {"on_each_member's_sign": {"agree": 4, "disagree": 0}, "on_each_pair's_order": {"agree": 6, "disagree": 0}}, "all methods": {"on_each_member's_sign": {"agree": 4, "disagree": 0}, "on_each_pair's_order": {"agree": 6, "disagree": 0}}, "HSE06-D3(BJ) against r²SCAN+rVV10": {"on_each_member's_sign": {"agree": 4, "disagree": 0}, "on_each_pair's_order": {"agree": 6, "disagree": 0}, "mean_difference": 0.005, "mean_absolute_difference_as_percent_of_the_mean_size": 0.8, "mean_absolute_difference_in_changes_between_members_as_percent_of_their_mean_size": 7.3}, "rev-vdW-DF2 against r²SCAN+rVV10": {"on_each_member's_sign": {"agree": 4, "disagree": 0}, "on_each_pair's_order": {"agree": 6, "disagree": 0}, "mean_difference": 0.23, "mean_absolute_difference_as_percent_of_the_mean_size": 12.4, "mean_absolute_difference_in_changes_between_members_as_percent_of_their_mean_size": 8.5}, "ωB97M-V against r²SCAN+rVV10": {"on_each_member's_sign": {"agree": 4, "disagree": 0}, "on_each_pair's_order": {"agree": 6, "disagree": 0}, "mean_difference": -0.0275, "mean_absolute_difference_as_percent_of_the_mean_size": 1.5, "mean_absolute_difference_in_changes_between_members_as_percent_of_their_mean_size": 14.0}, "RPBE against r²SCAN+rVV10": {"on_each_member's_sign": {"agree": 4, "disagree": 0}, "on_each_pair's_order": {"agree": 6, "disagree": 0}, "mean_difference": 0.79, "mean_absolute_difference_as_percent_of_the_mean_size": 42.5, "mean_absolute_difference_in_changes_between_members_as_percent_of_their_mean_size": 30.5}}}, {"quantity": "the reaction energy, in eV", "methods_and_checks": ["Plane-wave PAW DFT on slabs in the DFT code, with no zero-point terms. A learned potential proposed the structures, r²SCAN+rVV10 converged them, and any other method is a single point on those. This sort of step hasn't been checked against measurements. Where 17 of our saddles' energies from the gas were set against experiments, mostly for small molecules on silicon and metals, r²SCAN+rVV10 was off by 0.38 eV on average (70% of their mean size), and too low in 16. On the same structures the error was 0.30 eV (55%) in rev-vdW-DF2, 0.28 eV (51%) in RPBE. RPBE has no dispersion term, so can put a state that dispersion binds, as it does a large adsorbed molecule, far too high. The methods' agreement is therefore also counted without it."], "members": [{"member": "Al₀.₂₅Ga₀.₇₅N, at a surface Ga atom, with one top atom in four uncovered", "note": "Its own record lists a doubt.", "r²SCAN+rVV10": -0.89, "HSE06-D3(BJ)": -0.81, "rev-vdW-DF2": -0.83, "RPBE": -0.74, "ωB97M-V": -0.82}, {"member": "GaN, at a surface Ga atom, with one top atom in four uncovered", "note": "Its own record lists a doubt.", "r²SCAN+rVV10": -0.75, "HSE06-D3(BJ)": -0.67, "rev-vdW-DF2": -0.7, "RPBE": -0.61, "ωB97M-V": -0.68}, {"member": "InN, at a surface In atom, with one top atom in four uncovered", "r²SCAN+rVV10": -0.88, "HSE06-D3(BJ)": -0.74, "rev-vdW-DF2": -0.77, "RPBE": -0.65, "ωB97M-V": -0.81}, {"member": "In₀.₂₅Ga₀.₇₅N, at a surface Ga atom, with one top atom in four uncovered", "r²SCAN+rVV10": -0.71, "HSE06-D3(BJ)": -0.63, "rev-vdW-DF2": -0.66, "RPBE": -0.56, "ωB97M-V": -0.64}], "agreement": {"margin": 0.03, "all methods but RPBE": {"on_each_member's_sign": {"agree": 4, "disagree": 0}, "on_each_pair's_order": {"agree": 5, "disagree": 0, "too_close_to_tell": 1}}, "all methods": {"on_each_member's_sign": {"agree": 4, "disagree": 0}, "on_each_pair's_order": {"agree": 5, "disagree": 0, "too_close_to_tell": 1}}, "HSE06-D3(BJ) against r²SCAN+rVV10": {"on_each_member's_sign": {"agree": 4, "disagree": 0}, "on_each_pair's_order": {"agree": 5, "disagree": 0, "too_close_to_tell": 1}, "mean_difference": 0.095, "mean_absolute_difference_as_percent_of_the_mean_size": 11.8, "mean_absolute_difference_in_changes_between_members_as_percent_of_their_mean_size": 26.9}, "rev-vdW-DF2 against r²SCAN+rVV10": {"on_each_member's_sign": {"agree": 4, "disagree": 0}, "on_each_pair's_order": {"agree": 5, "disagree": 0, "too_close_to_tell": 1}, "mean_difference": 0.0675, "mean_absolute_difference_as_percent_of_the_mean_size": 8.4, "mean_absolute_difference_in_changes_between_members_as_percent_of_their_mean_size": 28.4}, "ωB97M-V against r²SCAN+rVV10": {"on_each_member's_sign": {"agree": 4, "disagree": 0}, "on_each_pair's_order": {"agree": 5, "disagree": 0, "too_close_to_tell": 1}, "mean_difference": 0.07, "mean_absolute_difference_as_percent_of_the_mean_size": 8.7, "mean_absolute_difference_in_changes_between_members_as_percent_of_their_mean_size": 0.0}, "RPBE against r²SCAN+rVV10": {"on_each_member's_sign": {"agree": 4, "disagree": 0}, "on_each_pair's_order": {"agree": 5, "disagree": 0, "too_close_to_tell": 1}, "mean_difference": 0.167, "mean_absolute_difference_as_percent_of_the_mean_size": 20.7, "mean_absolute_difference_in_changes_between_members_as_percent_of_their_mean_size": 40.3}}}]}